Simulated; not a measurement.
{"material": "amorphous In₁₇Sb₁₂Te₆₃Se₈", "nominal_atomic_percent": {"In": 17.0, "Sb": 12.0, "Se": 8.0, "Te": 63.0}, "how_its_cells_were_made": "A learned potential (a NEP) cooled 6 melts of about 100 atoms (starting temperature 1200 K) at 0.7 K/ps, under 0.3 GPa, and another, PET-MAD, annealed them. VASP, in r²SCAN+rVV10 without spin, then relaxed each glass's atoms and volume at 0 K. The melts were cooled under a load, which was chosen to bring six trial glasses near their measured densities. So fast a quench leaves more disorder than a real glass has, and the composition may really crystallise or unmix.", "cell": "Number 3 of 6. One cell's values scatter about the glass's.", "atoms_in_the_cell": {"In": 16, "Sb": 12, "Se": 8, "Te": 62}, "structure": {"method": "A learned potential's quench, last relaxed in r²SCAN+rVV10 by our DFT code.", "cubic_cell_side_angstrom": 14.983, "positions_angstrom": {"In": [[13.89, 6.26, 2.46], [10.3, 6.68, 0.66], [2.59, 14.41, 4.77], [6.39, 2.24, 4.37], [10.2, 13.78, 1.04], [8.79, 3.21, 13.8], [2.82, 6.8, 7.79], [3.9, 13.39, 10.91], [6.36, 14.43, 6.65], [7.2, 2.78, 7.82], [14.97, 13.77, 1.49], [9.6, 0.99, 5.76], [0.12, 2.67, 14.14], [13.68, 7.58, 8.57], [6.18, 10.26, 11.74], [2.09, 6.26, 0.03]], "Sb": [[8.88, 10.34, 14.31], [7.43, 6.76, 12.87], [0.91, 10.09, 13.6], [12.04, 2.86, 1.66], [7.55, 13.8, 12.66], [1.51, 5.96, 11.22], [4.88, 7.09, 3.33], [14.22, 1.29, 4.35], [5.28, 10.42, 5.54], [6.83, 6.82, 6.98], [12.03, 10.23, 1.99], [13.09, 12.7, 6.96]], "Se": [[11.55, 7.45, 3.0], [7.66, 14.83, 4.3], [8.32, 0.41, 8.17], [9.84, 5.68, 13.03], [8.43, 8.88, 11.69], [6.12, 3.56, 13.65], [5.03, 1.79, 6.64], [1.14, 8.06, 9.58]], "Te": [[4.38, 14.29, 2.57], [10.84, 3.31, 9.57], [5.9, 5.14, 1.51], [10.14, 6.13, 9.55], [1.65, 5.66, 2.69], [14.05, 4.83, 10.3], [2.05, 12.48, 14.96], [0.87, 14.91, 12.75], [11.58, 9.06, 14.42], [11.12, 12.17, 5.02], [12.87, 4.02, 4.12], [4.52, 2.89, 2.47], [14.81, 9.23, 1.31], [2.37, 14.7, 8.9], [2.19, 8.8, 4.84], [12.01, 8.57, 10.68], [12.54, 0.21, 9.67], [0.53, 5.93, 6.32], [0.07, 13.22, 4.24], [12.72, 12.66, 0.27], [2.3, 10.43, 2.46], [8.16, 0.42, 0.05], [12.29, 0.84, 6.68], [0.15, 12.29, 9.97], [5.11, 11.62, 2.86], [3.95, 12.87, 6.77], [1.75, 2.04, 5.47], [8.61, 3.7, 5.49], [6.21, 4.87, 9.45], [13.27, 5.18, 14.84], [11.45, 6.32, 7.15], [10.73, 9.49, 5.88], [11.28, 12.74, 9.17], [9.12, 11.37, 2.06], [11.26, 0.48, 3.1], [14.84, 7.18, 13.33], [1.12, 1.61, 10.54], [2.53, 3.91, 13.49], [13.46, 10.85, 11.74], [2.42, 10.96, 10.95], [8.96, 10.07, 7.98], [6.3, 12.33, 9.89], [4.02, 0.03, 13.26], [3.44, 4.3, 9.09], [1.49, 10.51, 6.91], [5.0, 8.57, 8.26], [6.11, 11.78, 14.13], [9.96, 12.38, 12.56], [7.24, 8.34, 4.36], [12.5, 2.31, 13.15], [7.56, 7.79, 0.58], [5.49, 1.92, 11.79], [12.81, 14.64, 12.49], [7.73, 11.77, 6.15], [3.6, 8.7, 14.61], [9.45, 3.97, 1.58], [4.78, 5.39, 5.59], [0.67, 1.51, 1.67], [4.34, 8.11, 11.95], [0.29, 3.69, 8.02], [8.98, 2.12, 11.18], [13.75, 9.8, 6.58]]}}, "density": {"method": "The volume that VASP's r²SCAN+rVV10 gave after the learned potential's quench.", "known_error": "It was about 4% under the measured density in 32 chalcogenide glasses and films.", "g_per_cm3": 5.85}, "thermal_conductivity": {"method": "Calculated by the harmonic theory of Allen and Feldman, in r²SCAN+rVV10 without spin, by our plane-wave PAW DFT code. That relaxed the cell's atoms again at its volume, to 0.003 eV/Å, and found its force constants by perturbation theory, at 300 eV and Γ. They were interpolated to 4×4×4 wavevectors. The long-ranged forces of the Born charges are left out in this cell, where the filled and empty levels at that k-point, which may be a defect's, lie within 0.5 eV, and the levels there are smeared by 0.05 eV. A mode's diffusivity sums its couplings to the others by the heat flux, and we gave that sum's delta function a Gaussian's standard deviation of 0.29 meV, which is four spacings of the lower half of the modes. The modes have Bose–Einstein statistics, and the structure is frozen at every temperature. Anharmonicity, the long free paths of sound waves, any electrons' heat and a film's interfaces are left out.", "known_error": "It usually reads low, and it failed its check on changes. For about 35 chalcogenide glasses and films at room temperature, it gave a median of about 0.75 of the measured value, and 0.6 to 1.15 for eight in ten. Most bulk selenides read about 0.7, as did Ge₂Sb₂Te₅, the best-measured film, while one laboratory's films and two Te-rich glasses mostly read high. It followed the changes among bulk Ge–Ga–Se glasses, but among like tellurides it did worse than assuming none. Other temperatures are unchecked, and many such glasses soften or crystallise below 600 K.", "cautions": ["Some of these results are doubtful; see the notes after them."], "at_300_k_w_per_m_k": 0.152, "along_x_y_and_z_at_300_k_w_per_m_k": [0.147, 0.175, 0.133], "by_temperature_w_per_m_k": {"100 K": 0.142, "150 K": 0.148, "200 K": 0.15, "250 K": 0.151, "300 K": 0.152, "400 K": 0.153, "500 K": 0.153, "600 K": 0.153}, "notes_on_the_results": {"cautions": ["In this cell, some interpolated modes away from Γ are imaginary, and are left out."]}}, "run_times": ["r²SCAN+rVV10 relaxation, perturbation theory and Allen–Feldman sums in our DFT code (98 atoms): 3,074 s on 16 vCPUs (AMD EPYC)."]}